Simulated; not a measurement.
{"title": "V dissolved in HfN", "series": ["Guests in HfN, between the sites", "Guests in HfN, on the Hf site", "V in conducting nitrides, between the sites", "V in conducting nitrides, on a metal's site"], "method": "Plane-wave PAW DFT in our DFT code, in a neutral periodic cell of the ideal crystal, of fixed size, at 0 K, with no zero-point energy or spin–orbit coupling. The learned potential PET-OMat-S 1.0 proposed starting structures, and gives none of the values. r²SCAN relaxed them with quicker settings: a 2×2×2 k-mesh, a smearing of 0.2 eV, coarser grids, larger cores for a host's late metals, and plane waves that fade out around 390 eV. r²SCAN's energies are single points at those structures, on a 6×6×6 mesh (interpolated from a coarser one) with that cutoff at 510 eV and a search for lower electronic and magnetic states, and are extrapolated from a smearing of 0.1 eV to none. PBEsol, RPBE and optB86b-vdW gave single points on the coarse mesh, with spin only where r²SCAN has moments and with those structures stretched to each one's own lattice, and take r²SCAN's correction for the mesh.", "definitions": "A solution energy is that of putting one guest atom in the crystal, and is positive where that costs energy. The guest comes from body-centred cubic V. A removed host atom goes to a reservoir at either of two limits. Each is where the host meets that pure element (hexagonal close-packed Hf; N₂ gas) or, if that comes first, where the other element's vacancies cost nothing. Each method has its own limits, which are named as in r²SCAN. These are outer bounds, which ignore antisites, the host's other compounds and any that the guest would form. A relaxation volume is by how much the defect would swell a free crystal, from the cell's pressure. The strain energy is roughly what that swelling would take off the solution energy, and hasn't been taken off. A route's highest saddle includes the making of any vacancy, and so is its activation energy in equilibrium, along its easiest direction. Routes and sites that aren't listed aren't compared, and may be lower.", "known_errors": "These solution energies haven't been checked against measurements. Interstitials' barriers in compounds haven't been checked against measurements. In compounds, activation energies were on average 51% off the measured ones, and 9 of 10 were too high. That misses our mark for the values. In tests, a final mesh 1.6 times as dense moved 9 solution energies by 0.03 eV on average (0.9% of their size, and 0.06 eV at most). Cells of twice the size moved 15 solution energies by 0.05 eV on average (1.4% of their size, and 0.19 eV at most). VASP in our DFT code's place moved 9 solution energies by 0.01 eV on average (0.3% of their size, and 0.03 eV at most).", "host": {"name": "HfN", "structure": "rock salt", "space_group": "Fm-3m (225)", "r²SCAN lattice constants, Å": [4.526, 4.526, 4.526], "r²SCAN bulk modulus, GPa": 282, "supercell": "128 sites, at least 12.8 Å from their images", "formation energy, eV per atom": {"r²SCAN": -1.88, "PBEsol": -1.88, "RPBE": -1.46, "optB86b-vdW": -1.88}, "r²SCAN mean Bader charges, e": {"Hf": 2.02, "N": -2.02}, "r²SCAN chemical potentials, in eV from the pure elements'": {"Hf-rich (where N vacancies cost nothing)": {"Hf": -0.43, "N": -3.33}, "N-rich (where Hf vacancies cost nothing)": {"Hf": -1.31, "N": -2.44}}}, "sites": {"on the Hf site": {"solution energy, eV": {"against pure Hf": {"r²SCAN": 1.02, "PBEsol": 1.78, "RPBE": 1.38, "optB86b-vdW": 1.65}, "Hf-rich (where N vacancies cost nothing)": {"r²SCAN": 0.6, "PBEsol": 1.43, "RPBE": 1.01, "optB86b-vdW": 1.33}, "N-rich (where Hf vacancies cost nothing)": {"r²SCAN": -0.29, "PBEsol": -0.46, "RPBE": 0.25, "optB86b-vdW": -0.33}}, "agreement": "r²SCAN, PBEsol, RPBE and optB86b-vdW put its value against pure Hf from 1.02 to 1.78 eV, a spread of 75% of r²SCAN's value.", "in r²SCAN": {"guest's nearest atoms' distances, Å": {"N": [2.25, 2.25, 2.25, 2.25, 2.25, 2.25]}, "guest's Bader charge, e": 1.41, "guest's Bader volume, Å³": 9.4, "guest's moment, μB": 1.98, "relaxation volume, Å³": -3.1, "those distances in the perfect crystal, Å": {"N": [2.26, 2.26, 2.26, 2.26, 2.26, 2.26]}, "guest's distance from the site, Å": 0.0, "largest move of a host atom, Å": 0.03, "strain energy of the fixed cell, eV": 0.01, "atoms around the guest (x y z from it, Å)": "N 2.25 0.00 0.00; N 0.00 2.25 0.00; N 0.00 0.00 2.25; N 0.00 0.00 -2.25; N 0.00 -2.25 0.00; N -2.25 0.00 0.00; Hf 0.00 2.24 -2.24; Hf 2.24 0.00 -2.24; Hf -2.24 2.24 0.00; Hf -2.24 0.00 2.24; Hf 0.00 -2.24 2.24; Hf 2.24 -2.24 0.00; Hf 2.25 2.25 0.00; Hf 2.25 0.00 2.25; Hf 0.00 2.25 2.25; Hf -2.25 0.00 -2.25; Hf -2.25 -2.25 0.00; Hf 0.00 -2.25 -2.25"}}, "added, as an interstitial": {"solution energy, eV": {"r²SCAN": 8.57, "PBEsol": 8.54, "RPBE": 8.19, "optB86b-vdW": 8.38}, "agreement": "r²SCAN, PBEsol, RPBE and optB86b-vdW put it from 8.19 to 8.57 eV, a spread of 4% of r²SCAN's value.", "in r²SCAN": {"form": "The guest lies off the sites, 1.18 Å from the nearest. Empty or shared site: Hf (1.2 Å from the guest). An atom of Hf (2.1 Å from the guest) lies off the sites, 2.08 Å from an atom of N.", "guest's nearest atoms' distances, Å": {"N": [1.96, 1.96, 1.96], "Hf": [2.12, 2.52, 2.53, 2.53]}, "guest's Bader charge, e": 0.74, "guest's Bader volume, Å³": 9.3, "guest's moment, μB": 0.0, "relaxation volume, Å³": 20.4, "atoms around the guest (x y z from it, Å)": "N -1.77 0.59 0.58; N 0.59 -1.77 0.58; N 0.59 0.59 -1.78; Hf 1.23 1.23 1.22; Hf -1.72 -1.72 0.69; Hf -1.72 0.69 -1.72; Hf 0.69 -1.72 -1.72; N -1.63 -1.63 -1.64; Hf -1.52 0.68 2.87; Hf 0.68 -1.52 2.87; Hf -1.52 2.87 0.67; Hf 2.87 -1.53 0.67; Hf 0.68 2.87 -1.53; Hf 2.87 0.68 -1.53; N 0.74 0.73 3.18; N 3.19 0.73 0.73; N 0.73 3.19 0.73", "strain energy of the fixed cell, eV": 0.25}}}, "compared": {"Hf-rich (where N vacancies cost nothing)": {"lowest of these sites": {"r²SCAN": "Hf site", "PBEsol": "Hf site", "RPBE": "Hf site", "optB86b-vdW": "Hf site"}, "each route's highest saddle over the guest on its lowest site, eV": {"as an interstitial": {"r²SCAN": 8.85, "PBEsol": 7.91, "RPBE": 8.03, "optB86b-vdW": 7.86}, "by Hf vacancies": {"r²SCAN": 4.89, "PBEsol": 5.62, "RPBE": 4.16, "optB86b-vdW": 5.31}}, "lowest of these routes": {"r²SCAN": "by Hf vacancies", "PBEsol": "by Hf vacancies", "RPBE": "by Hf vacancies", "optB86b-vdW": "by Hf vacancies"}}, "N-rich (where Hf vacancies cost nothing)": {"lowest of these sites": {"r²SCAN": "Hf site", "PBEsol": "Hf site", "RPBE": "Hf site", "optB86b-vdW": "Hf site"}, "each route's highest saddle over the guest on its lowest site, or in a pair with a vacancy where that lies lower, eV": {"as an interstitial": {"r²SCAN": 9.83, "PBEsol": 9.93, "RPBE": 8.9, "optB86b-vdW": 9.63}, "by Hf vacancies": {"r²SCAN": 4.1, "PBEsol": 3.85, "RPBE": 3.5, "optB86b-vdW": 3.77}}, "such a pair's depth under the lowest site, with its vacancy paid for and with no clusters, eV": {"on Hf sites": {"r²SCAN": 0.09, "PBEsol": 0.13, "RPBE": 0.11, "optB86b-vdW": 0.11}}, "lowest of these routes": {"r²SCAN": "by Hf vacancies", "PBEsol": "by Hf vacancies", "RPBE": "by Hf vacancies", "optB86b-vdW": "by Hf vacancies"}}}, "run_times": ["r²SCAN relaxation of the perfect supercell, in our DFT code (128 atoms): 129 s on 16 vCPUs (AMD EPYC).", "r²SCAN single points at the full cutoff, on the fine mesh with a search for lower electronic states, and on the coarse mesh, in our DFT code, 5 runs (128 to 129 atoms): 42 to 54 s each on one H100.", "single points in PBEsol, RPBE, optB86b-vdW, in our DFT code (128 atoms): 206 s on 8 vCPUs (AMD EPYC).", "relaxations of a reference crystal or molecule in each functional, in our DFT code, 8 runs (1 to 2 atoms): 8 to 22 s each on 8 vCPUs (AMD EPYC).", "a search for single sites' forms with the learned potential PET-OMat-S 1.0, which only proposes structures (128 atoms): 84 s on 4 vCPUs (AMD EPYC).", "r²SCAN relaxations of one site, in our DFT code (128 atoms): 804 s on 8 vCPUs (AMD EPYC 9755).", "single points in PBEsol, RPBE, optB86b-vdW, in our DFT code, 2 runs (128 to 129 atoms): 32 to 35 s each on one H100.", "a search for forms and paths with the learned potential PET-OMat-S 1.0, which only proposes structures (129 atoms): 696 s on 8 vCPUs (Intel Xeon).", "a stretch of the search for the lowest path, which is many r²SCAN relaxations and elastic bands, in our DFT code (129 atoms): 251 s on one H100."]}